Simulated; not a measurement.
{"material": "AlN, as a (0001) film at -1% biaxial strain", "series": ["AlN, in a cell of 48 formula units, as a film: the strain changes", "Wurtzites, in a cell of 48 formula units, as a film at -1% strain: the host changes"], "method": "Plane-wave PAW DFT in our DFT code, with static nuclei, in a neutral periodic cell of 48 formula units, Al48N48. Structures were searched with the learned potential PET-MAD, which also proposed the steps, and relaxed on r²SCAN+rVV10's forces at the k-point (¼, ¼, ¼). Values in r²SCAN, PBEsol and LDA are each relaxed again in that functional, on its own lattice, and HSE06's are single points on the r²SCAN+rVV10 structures. Energies, gaps and charges are taken on four k-points that include Γ, after a search for lower electronic states, which also tries spin in the main method, and in the others if the gap is narrow. A gap is between the last filled and the first empty level there, a defect's included. The smooth cutoff is centred at 570 eV, or 510 eV in HSE06. The film is a bulk cell with no surfaces, whose plane is held at this strain from the same composition's stress-free wurtzite phase (positive is tensile). Its height is free. The RPA (with screening to 400 eV) and G₀W₀ are single points on r²SCAN's orbitals, with the r²SCAN+rVV10 structures folded back to their small cells (8×8×5 k-points for 4 atoms). Coordinations are Hoppe's effective ones, with their weighted bond lengths. The layered structure is the wurtzite's own cell, relaxed with each column's mean buckling held at zero, so it needn't be a minimum. Two cells' levels are lined up by the mean electrostatic potential at their N atoms. There is no vibrational, surface or interface energy.", "known_errors": ["The checks against measurements give mean differences, for r²SCAN+rVV10 unless another method is named. Our marks were set beforehand. A value's is in brackets, and changes between compositions or stresses have to be within 50% of their size, with 80% going the right way.", "The lattice constant a, against AlScN and GaScN films: 0.8% off on 13 values (mark 1%); the changes are 31% off; 9 of 9 go the right way. This met our marks.", "The ratio c/a, against AlScN, AlBN, GaScN and ZnMgO films: 0.9% off on 20 values (mark 1.5%); the changes are 33% off; 12 of 12 go the right way. This met our marks.", "The HSE06 gap, against AlScN, AlBN, AlYN and ZnMgO films: 12% off on 13 values (mark 10%); the changes are 39% off; 7 of 8 go the right way. This missed our marks.", "The dopant's share past which rock salt is lower than wurtzite, against where it first appears in films: 33% off on 4 values (mark 25%). This missed our marks. It's 49% against 35 to 40% in AlScN, 37% against 58% in ZnMgO, and 19% against 30% in AlCrN.", "Other dopants weren't checked, nor the effects of vacancies or strain.", "VASP's r²SCAN+rVV10 differs by 1% on 7 energies (of 339 meV per formula unit on average).", "In undoped crystals, on 33 energies (of 350 meV per formula unit on average), the differences from the RPA are 3% for r²SCAN+rVV10, 5% for r²SCAN, 9% for PBEsol, 6% for LDA and 4% for HSE06.", "A doped cell's stress-free phases are searched twice, the second time harder. So a lower form may remain.", "Another quasi-random arrangement of the dopants changed 36 energies between phases by 5% on average, and 27 meV per formula unit at most."], "energy_over_the_wurtzite_phase_meV_per_formula_unit": {"layered hexagonal (held flat)": {"r²SCAN+rVV10": 519.0, "r²SCAN": 522.8, "PBEsol": 478.8, "LDA": 490.9, "HSE06": 514.1, "RPA@r²SCAN": 517.4, "methods_agree_on_the_sign": "yes"}}, "lowest_of_these": {"r²SCAN+rVV10": "wurtzite", "r²SCAN": "wurtzite", "PBEsol": "wurtzite", "LDA": "wurtzite", "HSE06": "wurtzite", "RPA@r²SCAN": "wurtzite"}, "changes": {"from": "AlN, as a (0001) film at 0% biaxial strain", "the layered hexagonal (held flat) phase's energy over the wurtzite phase's, in meV per formula unit": {"r²SCAN+rVV10": 84.1, "r²SCAN": 82.5, "PBEsol": 81.8, "LDA": 85.6, "HSE06": 83.0, "RPA@r²SCAN": 81.6, "methods_agree_on_the_sign": "yes"}, "the wurtzite phase's gap, in eV": {"r²SCAN+rVV10": 0.22, "r²SCAN": 0.22, "PBEsol": 0.21, "LDA": 0.21, "HSE06": 0.22, "G₀W₀@r²SCAN": 0.23, "methods_agree_on_the_sign": "yes"}, "the wurtzite phase's last filled and first empty levels, in eV": {"HSE06": [-0.13, 0.08]}}, "phases": {"wurtzite": {"search": "PET-MAD relaxed 1 start, of which 1 kept this phase, and r²SCAN+rVV10 refined 1.", "r²SCAN+rVV10": {"a_A": 3.073, "c_A": 4.999, "c_over_a": 1.627, "mean_u": 0.379, "least_and_most_buckling_of_a_column_A": [0.61, 0.61], "volume_per_cation_site_A3": 20.44, "by_element": {"Al": {"coordination": 4.0, "bond_A": 1.879, "bader_charge_e": 2.5}, "N": {"coordination": 4.0, "bond_A": 1.879, "bader_charge_e": -2.5}}, "mean_stress_in_the_plane_GPa": -5.1}, "r²SCAN": {"a_A": 3.076, "c_A": 5.006}, "PBEsol": {"a_A": 3.082, "c_A": 5.012}, "LDA": {"a_A": 3.057, "c_A": 4.973}, "gap_eV": {"r²SCAN+rVV10": 5.11, "r²SCAN": 5.12, "PBEsol": 4.32, "LDA": 4.63, "HSE06": 5.85, "G₀W₀@r²SCAN": 6.65}}, "layered hexagonal (held flat)": {"r²SCAN+rVV10": {"a_A": 3.073, "c_A": 4.443, "c_over_a": 1.446, "mean_u": 0.5, "least_and_most_buckling_of_a_column_A": [0.0, 0.0], "volume_per_cation_site_A3": 18.16, "by_element": {"Al": {"coordination": 3.3, "bond_A": 1.794, "bader_charge_e": 2.53}, "N": {"coordination": 3.3, "bond_A": 1.794, "bader_charge_e": -2.53}}, "mean_stress_in_the_plane_GPa": -43.9}, "r²SCAN": {"a_A": 3.076, "c_A": 4.462}, "PBEsol": {"a_A": 3.082, "c_A": 4.448}, "LDA": {"a_A": 3.057, "c_A": 4.394}, "gap_eV": {"r²SCAN+rVV10": 4.38, "r²SCAN": 4.37, "PBEsol": 3.65, "LDA": 3.99, "HSE06": 5.08}, "last_filled_and_first_empty_levels'_shifts_from_the_wurtzite_phase_eV": {"HSE06": [1.64, 0.87]}}}, "r²SCAN+rVV10_structure_of_the_wurtzite_phase": {"cell_A": [[9.218, 0.0, 0.0], [0.0, 10.644, 0.0], [0.0, 0.0, 9.999]], "fractional_positions": {"Al": "0.0000 0.0000 0.0000; 0.1667 0.2500 0.0000; 0.0000 0.1667 0.2500; 0.1667 0.4167 0.2500; 0.0000 0.0000 0.5000; 0.1667 0.2500 0.5000; 0.0000 0.1667 0.7500; 0.1667 0.4167 0.7500; 0.0000 0.5000 0.0000; 0.1667 0.7500 0.0000; 0.0000 0.6667 0.2500; 0.1667 0.9167 0.2500; 0.0000 0.5000 0.5000; 0.1667 0.7500 0.5000; 0.0000 0.6667 0.7500; 0.1667 0.9167 0.7500; 0.3333 0.0000 0.0000; 0.5000 0.2500 0.0000; 0.3333 0.1667 0.2500; 0.5000 0.4167 0.2500; 0.3333 0.0000 0.5000; 0.5000 0.2500 0.5000; 0.3333 0.1667 0.7500; 0.5000 0.4167 0.7500; 0.3333 0.5000 0.0000; 0.5000 0.7500 0.0000; 0.3333 0.6667 0.2500; 0.5000 0.9167 0.2500; 0.3333 0.5000 0.5000; 0.5000 0.7500 0.5000; 0.3333 0.6667 0.7500; 0.5000 0.9167 0.7500; 0.6667 0.0000 0.0000; 0.8333 0.2500 0.0000; 0.6667 0.1667 0.2500; 0.8333 0.4167 0.2500; 0.6667 0.0000 0.5000; 0.8333 0.2500 0.5000; 0.6667 0.1667 0.7500; 0.8333 0.4167 0.7500; 0.6667 0.5000 0.0000; 0.8333 0.7500 0.0000; 0.6667 0.6667 0.2500; 0.8333 0.9167 0.2500; 0.6667 0.5000 0.5000; 0.8333 0.7500 0.5000; 0.6666 0.6667 0.7500; 0.8333 0.9167 0.7500", "N": "0.0000 0.0000 0.1895; 0.1667 0.2500 0.1895; 0.0000 0.1667 0.4395; 0.1667 0.4167 0.4395; 0.0000 0.0000 0.6895; 0.1666 0.2500 0.6895; 0.0000 0.1667 0.9395; 0.1667 0.4167 0.9395; 0.0000 0.5000 0.1895; 0.1667 0.7500 0.1895; 0.0000 0.6667 0.4395; 0.1667 0.9167 0.4395; 0.0000 0.5000 0.6895; 0.1667 0.7500 0.6895; 0.0000 0.6667 0.9395; 0.1667 0.9167 0.9395; 0.3333 0.0000 0.1895; 0.5000 0.2500 0.1895; 0.3333 0.1667 0.4395; 0.5000 0.4167 0.4395; 0.3333 0.0000 0.6895; 0.5000 0.2500 0.6895; 0.3333 0.1667 0.9395; 0.5000 0.4167 0.9395; 0.3333 0.5000 0.1895; 0.5000 0.7500 0.1895; 0.3333 0.6667 0.4395; 0.5000 0.9167 0.4395; 0.3333 0.5000 0.6895; 0.5000 0.7500 0.6895; 0.3333 0.6666 0.9395; 0.5000 0.9167 0.9395; 0.6667 0.0000 0.1895; 0.8333 0.2500 0.1895; 0.6667 0.1667 0.4395; 0.8333 0.4167 0.4395; 0.6667 0.0000 0.6895; 0.8333 0.2500 0.6895; 0.6667 0.1667 0.9395; 0.8333 0.4167 0.9395; 0.6667 0.5000 0.1895; 0.8333 0.7500 0.1895; 0.6667 0.6667 0.4395; 0.8333 0.9167 0.4395; 0.6667 0.5000 0.6895; 0.8333 0.7500 0.6895; 0.6667 0.6667 0.9395; 0.8333 0.9167 0.9395"}}, "run_times": ["one phase's search with PET-MAD, and its r²SCAN+rVV10 relaxations in our DFT code (96 atoms): 56 s on 4 vCPUs (AMD EPYC).", "one phase's r²SCAN+rVV10 relaxations in our DFT code as a clamped film, with starts and steps from PET-MAD (96 atoms): 57 s on 4 vCPUs (AMD EPYC).", "one route's r²SCAN+rVV10 relaxations and elastic bands in our DFT code, with starts and steps from PET-MAD (96 atoms): 510 s on 4 vCPUs (AMD EPYC).", "r²SCAN+rVV10 single points in our DFT code, with a search for lower electronic states and Bader charges (96 atoms): 138 s on 8 vCPUs (AMD EPYC).", "the phases, bands and saddle relaxed again in r²SCAN, in our DFT code, with steps from PET-MAD (96 atoms): 394 s on 4 vCPUs (AMD EPYC).", "r²SCAN single points in our DFT code, with a search for lower electronic states (96 atoms): 32 s on 8 vCPUs (AMD EPYC).", "the phases, bands and saddle relaxed again in PBEsol, in our DFT code, with steps from PET-MAD (96 atoms): 242 s on 4 vCPUs (AMD EPYC).", "PBEsol single points in our DFT code, with a search for lower electronic states (96 atoms): 24 s on 8 vCPUs (AMD EPYC).", "the phases, bands and saddle relaxed again in LDA, in our DFT code, with steps from PET-MAD (96 atoms): 271 s on 4 vCPUs (AMD EPYC).", "LDA single points in our DFT code, with a search for lower electronic states (96 atoms): 21 s on 8 vCPUs (AMD EPYC).", "HSE06 single points in our DFT code, with a search for lower electronic states (96 atoms): 25 s on one H200.", "single point with r²SCAN, then the RPA, in our DFT code (4 atoms): 12 s on one H100.", "single point with r²SCAN, then the RPA, in our DFT code, 2 runs (4 atoms): 11 to 14 s each on one H200.", "single point with r²SCAN, then GW, in our DFT code (4 atoms): 11 s on one H200."]}